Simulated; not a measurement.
{"formula": "Sc2TiAl3", "space_group": "Imma", "property": "Bader charges", "method": {"name": "r²SCAN, with Bader's analysis of the density", "program": "our DFT code", "known_error": "In our tests on over 100 crystals, our DFT code's and VASP's mean charges of an element differed by 0.01 e in the median, and by about 0.3 e at most, in perchlorates, where our DFT code's match a calculation with all the electrons."}, "notes": ["Sites are numbered by element in the order of the structure's list, and are given only where an element's atoms differ by 0.05 e or more.", "A Bader charge is not an oxidation state: in a salt it's usually smaller, and in an alloy it also counts how the atoms share the space.", "Our own script averages the atoms' charges, and gives any maximum of the density on a bond between two like atoms of a non-metal or metalloid to those atoms.", "Electrons between the atoms, as in an electride, count as an atom's unless the density has a maximum there.", "The remaining notes are on the crystal's structure and ground state.", "r²SCAN can give a metal moments that are too large, or that the real one lacks, and can choose the wrong order."], "structure": {"cell": {"a": 4.769, "b": 6.383, "c": 14.336}, "sites": [["Sc", "4e", 0, 0.25, 0.1687], ["Sc", "4e", 0, 0.25, 0.4949], ["Ti", "4e", 0, 0.25, 0.8382], ["Al", "4a", 0, 0, 0], ["Al", "8h", 0, 0.0282, 0.6705]], "relaxed_in": "r²SCAN", "starting_structure": "a calculated one from the Alexandria database"}, "values": {"mean_charges_e": {"Sc": 1.26, "Ti": 0.76, "Al": -1.09}, "charges_of_unlike_sites_e": {"Al1": -1.2, "Al2": -1.04}, "mean_basin_volumes_Å3": {"Sc": 12.5, "Ti": 13.9, "Al": 23.4}}, "ground_state": {"method": "r²SCAN", "program": "our DFT code", "energy_above_hull_meV_per_atom": 69, "magnetic_order": "antiferromagnetic"}, "run_times": {"this_property": ["Our DFT code, r²SCAN single point with Bader charges (24 atoms, 288 k-points, spin-polarised): 3.0 min on 16 vCPUs (Intel Xeon)."]}}